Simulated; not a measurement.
{"fragment": "I2", "formula": "I2", "face": "TiN(100)", "about": "Part of a network of reactions for the thermal atomic layer deposition of TiN on itself. The slab was cut from the crystal at rev-vdW-DF2's lattice (a = 4.230 Å), and is 6.4 Å thick, with its lowest 50% of atoms held and N and Ti outermost. In rev-vdW-DF2 it had the lowest surface energy of 6 endings with the film's own formula, of 6 low-index faces that aren't polar, each in its smallest cell. In rev-vdW-DF2's tests of this slab with Cl, CO and an adatom, a finer k-mesh than the energies' moved an energy of adsorption by up to 0.03 eV (1.4%), a wider cell (where the site was the same) by 0.010 eV (0.5%), and more held layers by 0.12 eV (6.2%), where the percentages are of those energies' mean size. Its low work function can bring the program's warning of density in the vacuum, but 7.5 Å more vacuum moved the energies of NH₃, NH₂ and Br by under 0.001 eV (0.1% of their binding). Vibrations are taken on a rigid slab, so by the reduced mass the stretch of a bond to one of its N, other than H's, can be a quarter or more too low.", "method": "Plane-wave PAW DFT. rev-vdW-DF2 made the structures and vibrations, from starts that learned potentials proposed, and r²SCAN+rVV10, optB88-vdW and RPBE are single points on those structures. optB88-vdW is close kin to rev-vdW-DF2, so their agreement shows little, and RPBE has no dispersion, so it binds large fragments too weakly. A star marks what is adsorbed. Each fragment is alone in its cell on a clean face, where a film that grows is crowded and rough. Energies are electronic, with no zero-point energy unless they say so. The slab is Ti48N48, with its lowest 48 atoms held, in a cell of 1.07 nm² by 22.5 Å, with a dipole correction. Its k-mesh is 2×2 shifted for structures and 3×3 for energies, which are extrapolated from a Gaussian smearing of 0.2 eV. Each energy had a search for lower electronic states. rev-vdW-DF2's also tested for a magnet, and the other methods have spin only where it found one. Free molecules and solids were relaxed in rev-vdW-DF2 too, in cells and meshes of their own, and each method has one cutoff for them and the slab. Atoms count as bonded within 1.22 times the sum of their covalent radii plus 0.1 Å, and hollows of different stacking aren't told apart. Wavenumbers are with the slab held still, so by the reduced mass the stretch of a bond to one of its atoms is too low, by up to about half where that atom is much the lighter.", "search": "The learned potential PET-MAD relaxed 40 starts, which were made by docking it at random sites. Another learned potential relaxed 48 more starts. DFT relaxed 2 of the proposed structures.", "known_errors": ["Against 9 binding energies of H, O and small molecules on Ru, Rh and Ir, derived from measurements, the mean absolute error was 0.33 eV (29% of the mean size) in rev-vdW-DF2, 0.49 (43%) in r²SCAN+rVV10, 0.33 (29%) in optB88-vdW and 0.29 (25%) in RPBE. In rev-vdW-DF2, all of them were too strong. RPBE's error is mostly that of NH₃ and two alkanes, which it binds too weakly or not at all. In rev-vdW-DF2, 7 differences between them of over 0.2 eV (0.61 on average) were 25% off, and 100% had the right sign. So rev-vdW-DF2 missed our pass mark (0.2 eV and 25%, with differences under 50% off and 85% right in sign). Trends between faces are barely tested. No measured case had a halogen, a precursor or a large ligand, or was on Mo or a compound.", "A random 75 early fragments were searched again, about three times as hard and from another seed. In rev-vdW-DF2 that found a state over 0.1 eV lower (3% of a mean formation energy) in 6 of them, by at most 0.8 eV. The larger ones among them had had about 50 to 65 starts on PET-MAD, where later ones have 112."], "first_starts_that_became_something_else_on_PET-MAD": {"2 I*": 40}, "outcome": "No minimum was found in which it stays whole. In rev-vdW-DF2 the lowest of its starts relaxed to 2 I*.", "run_times": ["a search for a fragment's poses with the learned potential PET-MAD (98 atoms): 219 s on 16 vCPUs (Intel Xeon).", "relaxations with a learned potential, and not DFT (98 atoms): 9 s on one shared H100.", "rev-vdW-DF2 relaxation of a slab, 3 runs (96 to 98 atoms): 72 to 238 s each on 16 vCPUs (AMD EPYC, Intel Xeon).", "rev-vdW-DF2 single point on a slab, with a search for lower electronic states, 2 runs (96 atoms): 50 to 317 s each on 16 vCPUs (AMD EPYC, Intel Xeon).", "r²SCAN+rVV10 single point on a slab, with a search for lower electronic states (96 atoms): 131 s on 16 vCPUs (AMD EPYC).", "optB88-vdW single point on a slab, with a search for lower electronic states (96 atoms): 105 s on 16 vCPUs (Intel Xeon).", "RPBE single point on a slab, with a search for lower electronic states (96 atoms): 47 s on 16 vCPUs (Intel Xeon)."]}